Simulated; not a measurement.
{"formula": "CaSn2Sb", "space_group": "P4/mmm", "property": "plasma frequency and Fermi velocity", "method": {"name": "r²SCAN+rVV10", "program": "The DFT code and BoltzTraP2 26.3.1", "known_error": "In our tests on 28 metals, its plasma frequencies missed the measured ones by 13% in the median and were mostly too high, most of all in the magnets Fe and FeSn, at 1.7 and 2.6 times the measured."}, "notes": ["BoltzTraP2 interpolated the bands from 1144 irreducible k-points. The sums over the Fermi surface are at 300 K, without spin–orbit coupling. The plasma frequency is Drude's, unscreened. All electrons are taken to have one mean free path λ, which isn't calculated. Correlations that make electrons heavier are left out."], "structure": {"cell": {"a": 4.576, "c": 5.1}, "sites": [["Ca", "1a", 0, 0, 0], ["Sn", "2e", 0, 0.5, 0.5], ["Sb", "1c", 0.5, 0.5, 0]], "relaxed_in": "r²SCAN+rVV10", "starting_structure": "a calculated one from the Alexandria database"}, "values": {"plasma_frequency_eV": 7.13, "rms_fermi_velocity_1e5_m_per_s": 10.5, "resistivity_times_mean_free_path_1e-16_ohm_m2": 11.0, "lowest_plasma_frequency_eV": 6.36, "highest_plasma_frequency_eV": 8.46, "resistivity_times_mean_free_path_along_best_axis_1e-16_ohm_m2": 8.07, "resistivity_times_mean_free_path_along_worst_axis_1e-16_ohm_m2": 13.3}, "ground_state": {"method": "r²SCAN+rVV10", "program": "dft", "energy_above_hull_meV_per_atom": 123, "magnetic_order": "none"}, "notes_on_the_results": {"notes": ["The plasma frequency is 6.36 eV in the ab plane and 8.46 along c, with a root mean square of 7.13. On their own k-mesh, these sums have 0.47 states per eV and atom at the Fermi level.", "The resistivity times λ is 13.3 × 10⁻¹⁶ Ω m² in the ab plane and 8.07 along c, with a harmonic mean of 11.0."]}, "run_times": {"this_property": ["r²SCAN+rVV10 single point with band energies, 5 runs (4 atoms, 400 k-points): from 11 s (bands at 80 k-points) to 14 s (bands at 320 k-points) on 4 vCPUs (AMD EPYC), summing to 67 s.", "r²SCAN+rVV10 single point with band energies, 2 runs (4 atoms, 400 k-points): 10 s (bands at 448 k-points) and 10 s (bands at 1,144 k-points) on 16 vCPUs (AMD EPYC).", "BoltzTraP2, band interpolation and Boltzmann transport, 4 runs (4 atoms, 4 bands): from 12 s (180 irreducible k-points) to 26 s (1,144 irreducible k-points) on 4 vCPUs (AMD EPYC), summing to 66 s.", "Together these used 14 vCPU-minutes."]}}